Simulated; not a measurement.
{"formula": "LaPd4In2Al", "space_group": "R-3m", "property": "electric field gradients and quadrupole couplings", "method": {"name": "r²SCAN", "program": "our DFT code", "known_error": "In our tests on 74 crystals, 83 quadrupole couplings of various elements lay typically 10% from the measured ones, and within 25% four times in five, though small ones can be far off."}, "notes": ["The gradients are for atoms at rest. Vzz is the tensor's principal value of largest size. A coupling is the size of eQVzz/h, for the isotope's tabulated quadrupole moment Q (Stone, IAEA, INDC(NDS)-0833, 2021). A site's number counts its element's sites in the structure's order.", "Spin–orbit coupling is left out, which can move the gradients at and beside In. In our tests it moved some heavy elements' by next to nothing, and Bi's in Bi₂Se₃ by over half."], "caution": "Some of these results are doubtful; see the notes after them.", "structure": {"cell": {"a": 4.498, "c": 26.529}, "sites": [["La", "3a", 0, 0, 0], ["Pd", "6c", 0, 0, 0.137], ["Pd", "6c", 0, 0, 0.4045], ["In", "6c", 0, 0, 0.2413], ["Al", "3b", 0, 0, 0.5]], "relaxed_in": "r²SCAN", "starting_structure": "a calculated one from the Alexandria database"}, "values": {"sites": {"La": {"Vzz_1e21_V_per_m2": -5.34, "asymmetry": 0.0, "isotope": "139La", "quadrupole_coupling_size_MHz": 26.6, "highest_NQR_line_MHz": 5.7}, "Pd1": {"Vzz_1e21_V_per_m2": 0.66, "asymmetry": 0.0, "isotope": "105Pd", "quadrupole_coupling_size_MHz": 10.6, "highest_NQR_line_MHz": 3.17}, "Pd2": {"Vzz_1e21_V_per_m2": 4.2, "asymmetry": 0.0, "isotope": "105Pd", "quadrupole_coupling_size_MHz": 67.0, "highest_NQR_line_MHz": 20.1}, "In": {"Vzz_1e21_V_per_m2": 6.62, "asymmetry": 0.0, "isotope": "115In", "quadrupole_coupling_size_MHz": 124, "highest_NQR_line_MHz": 20.6}, "Al": {"Vzz_1e21_V_per_m2": -0.08, "asymmetry": 0.0, "Vzz_axis": "along c (towards a neighbouring Pd)", "isotope": "27Al", "quadrupole_coupling_size_MHz": 0.282, "highest_NQR_line_MHz": 0.084}}}, "ground_state": {"method": "r²SCAN", "program": "our DFT code", "energy_above_hull_meV_per_atom": 76, "magnetic_order": "none"}, "notes_on_the_results": {"notes": ["At Al, a coarser mesh of k-points changes the gradient by 12%.", "By Löwdin's projections, Al's p orbital along the axis of Vzz holds 0.66 electrons, and the two across it 0.73 each on average. These counts move charge from anions to cations, so they compare only between sites with like neighbours, and to about 0.03 electron. In our tests an imbalance of under 0.2 electron followed the gradient poorly.", "The gradient at Pd1 and Pd2 is what is left of large parts that cancel. In our repeats of gradients over 0.3 × 10²¹ V/m² that passed our other checks, our DFT code's and VASP's sizes differed by over a quarter at 3 of 36 sites of Pd and 12 of 55 of Pt.", "At La, Pd1, Pd2 and In, a coarser mesh of k-points may change the gradient by up to a quarter, or by 0.04 × 10²¹ V/m² where it is small."]}, "run_times": {"this_property": ["Our DFT code, r²SCAN single point with electric field gradients, 2 runs (8 atoms): 12 s (1,372 k-points) and 29 s (2,916 k-points) on 16 vCPUs (Intel Xeon).", "Our DFT code, r²SCAN single point (8 atoms, 722 k-points): 39 s on 4 vCPUs (Intel Xeon).", "Together these used 14 vCPU-minutes."]}}